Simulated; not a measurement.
{"material": "amorphous SiO₂/largely crystalline HfO₂ with an oxide layer of 50% Nb and 50% Tm, at 10.9×10¹⁴ cations/cm²", "family": "thinner and thicker dipole layers between amorphous silica and largely crystalline hafnia", "design": {"dopant": "Nb", "codopant": "Tm", "share": 50, "cations": 12}, "added_cations_1e14_per_cm2": {"Nb": 5.44, "Tm": 5.44}, "method": "Learned potentials made this structure. NEP89 quenched the two films, and PET-MAD relaxed them, and then, with every mass set to 25 u, melted the middle of the stack at 5000 K, held it at 3200 K for 4.5 ps, cooled it to 1400 K in 9 ps and then to 100 K, and relaxed it. r²SCAN in our DFT code at 500 eV (PAW, Γ point, dipole correction) then relaxed it for up to 12 steps, towards 0.12 eV/Å. Atoms tagged 0 stayed where the potentials put them, and those tagged 2 moved as one body. The undoped stacks' and crystalline oxides' values were calculated beforehand in our DFT code, with the same PAW files. A threshold shift is the vacuum step of a blank, which is the same stack with a layer of HfO₂, less this stack's. The learned potential is poor for open 4f shells, so it melted Lu in place of Tm, and only the DFT relaxation tells the two apart. There Tm is trivalent, with its 4f electrons held in the core, so their levels are left out of the gap. The blank's layer has as many cations as this one. What HSE06 adds to the blank is taken from a blank with eight. No cell was tested for whether bonds still join the silica to the hafnia.", "check_against_measurements": "At this dose the method failed its check. With La, Al and Y, mean shifts from the blank were 0.37 V off, where predicting no shift gives 0.29, though the three came out in the measured order. From the stack with no layer, which wasn't the check's zero, they were 0.20 V off. The measured values were interpolated or scaled from other doses, and the other elements and quantities are unchecked at this one. No measured shift was compared for Nb. No measured shift was compared for Tm.", "limits": "There is no silicon channel, gate metal or fixed charge, and the layer was put at the interface by hand. The potentials have no explicit long-range electrostatics. PET-MAD's energies favour large dipoles more than r²SCAN's do, so it probably exaggerates differences between layers. The slab's free faces can set its gap. The melt's height is fixed by an assumed volume for each oxide, which the added thickness mostly repeats.", "note": "This is one small glass. Its step scatters from glass to glass by 0.6 to 1.2 V, depending on the layer, so only the mean of many is a prediction. A state's shares are as our DFT code divides it among the atoms, and another division would give other shares.", "caution": "Some of these results are doubtful; see the notes after them.", "zero_of_the_shifts": "The blank only adds HfO₂ to HfO₂, which should shift nothing, yet its vacuum step lies 0.41 ± 0.05 V from that of the stack with no layer, for an unknown cause. So the zero of these shifts is unsure by about that much, and those from the blank were mostly more negative than the measured ones. This layer's mean shift is negative from the blank and positive from the stack with no layer, so the calculation doesn't show which way it moves a threshold.", "threshold_shift_of_all_cells_V": {"mean": -0.107, "standard_error": 0.078, "cells": 128, "mean_from_the_stack_with_no_layer": 0.303}, "r2SCAN": {"vacuum_step_hafnia_less_silica_eV": -1.569, "slab_gap_eV": 3.249, "highest_filled_state_shares": {"O": 0.94, "Si": 0.04, "Hf": 0.0, "Nb": 0.0, "Tm": 0.02}, "lowest_empty_state_shares": {"O": 0.32, "Si": 0.0, "Hf": 0.01, "Nb": 0.65, "Tm": 0.01}, "threshold_shift_V": 0.223, "largest_force_left_eV_per_angstrom": 0.075, "dopants": {"Nb": {"effective_coordination_number": 4.48, "oxygen_bond_angstrom": 1.908, "share_of_its_oxygens_on_Si": 0.08, "share_of_its_oxygens_on_Hf": 0.54}, "Tm": {"effective_coordination_number": 5.16, "oxygen_bond_angstrom": 2.189, "share_of_its_oxygens_on_Si": 0.32, "share_of_its_oxygens_on_Hf": 0.43}}, "Si_O_Si_bridges": 43, "oxygens_on_one_Si": 10, "O_O_bonds": 0}, "HSE06_on_that_structure": {"vacuum_step_hafnia_less_silica_eV": -1.674, "slab_gap_eV": 4.37}, "structure_from_the_learned_potentials": {"cell_angstrom": [10.5, 10.5, 31.0], "elements": "O Si Si Si O O O Si O O O O O O O Si O O Si Si O O Si O O Si O O Si O Si O Si O Si O O O Si O O O O O Si Si O O O Si O O O O Si O O Si O O O O O Si O Si O Si Si Si O O O O Hf O O O Hf Hf O Hf O Hf Hf O O Hf O O O O Hf O O O O Hf Hf O O O Hf O O Hf O O O O Hf O Hf Hf O O Hf Hf Hf O O O O O O O O O Hf O O Hf Hf Hf Hf O O O O Hf O O O O O O O O Nb O O Nb O Tm O O O O O O O Nb O Tm O Nb Tm Tm O O O O Nb O Nb O Tm Tm O O", "tags": "000101011001010100111011011100010111100000010000100101010111101011000101121212111112222212121112122222221121222112121211212212111121221211222111111111111111111111111111111111111111", "positions_angstrom": [[7.743, 0.365, 5.626], [9.655, 6.299, 8.245], [7.18, 1.645, 6.501], [4.722, 6.215, 11.338], [1.966, 5.513, 5.828], [2.662, 3.813, 9.758], [10.245, 7.582, 7.46], [1.481, 9.037, 10.202], [0.183, 10.047, 10.278], [6.762, 8.245, 5.432], [7.498, 1.3, 8.079], [8.63, 0.653, 12.133], [8.402, 5.485, 7.594], [6.902, 9.296, 12.59], [0.429, 5.288, 8.166], [9.936, 7.113, 11.046], [3.124, 0.401, 6.852], [3.268, 7.054, 7.59], [2.903, 3.954, 11.336], [2.102, 6.909, 16.41], [1.331, 3.872, 18.295], [9.973, 4.476, 5.874], [0.117, 4.408, 12.718], [0.9, 7.556, 10.438], [5.882, 6.712, 7.419], [5.892, 3.547, 12.067], [4.752, 7.472, 12.291], [7.42, 9.996, 10.113], [1.796, 0.036, 7.722], [5.55, 1.588, 6.302], [4.544, 6.226, 8.177], [9.116, 8.396, 11.656], [3.195, 3.532, 8.269], [9.136, 6.614, 9.732], [8.672, 2.209, 11.599], [5.338, 2.374, 16.395], [7.134, 2.742, 11.303], [1.057, 1.199, 8.617], [6.973, 10.341, 8.628], [4.412, 6.795, 5.292], [4.245, 4.676, 7.795], [9.366, 8.758, 5.44], [4.045, 2.17, 8.378], [8.996, 4.125, 17.828], [7.913, 9.271, 6.021], [8.308, 4.665, 6.197], [7.144, 5.593, 5.393], [2.264, 9.379, 8.768], [3.314, 5.469, 11.676], [2.872, 6.86, 6.013], [5.365, 10.351, 8.27], [4.737, 6.536, 9.742], [7.734, 9.245, 7.669], [2.33, 9.344, 11.592], [6.051, 6.814, 5.807], [0.863, 0.382, 13.414], [7.751, 3.126, 6.171], [8.053, 9.685, 11.576], [5.942, 0.362, 14.942], [1.785, 1.344, 11.161], [4.234, 3.036, 11.839], [1.903, 3.441, 7.257], [5.908, 5.09, 11.585], [0.908, 4.65, 6.734], [1.476, 3.772, 12.068], [2.085, 0.292, 12.398], [0.64, 10.018, 6.751], [0.274, 8.526, 6.26], [4.538, 0.976, 7.42], [0.516, 1.143, 10.124], [1.712, 7.989, 5.622], [9.717, 2.087, 10.323], [3.105, 3.228, 15.474], [2.091, 5.866, 23.887], [9.702, 2.341, 21.624], [10.064, 2.371, 23.68], [2.056, 10.139, 16.009], [2.092, 9.367, 23.89], [4.524, 2.379, 21.615], [9.8, 5.913, 21.552], [4.296, 3.928, 18.468], [7.17, 4.113, 20.437], [0.632, 9.467, 20.116], [3.557, 9.366, 25.287], [6.222, 0.623, 24.185], [7.337, 2.374, 23.888], [4.809, 5.872, 23.703], [6.222, 7.621, 24.185], [8.448, 2.436, 19.926], [4.852, 0.62, 25.66], [8.651, 4.109, 21.863], [7.668, 4.123, 25.704], [9.788, 9.356, 21.548], [5.957, 4.106, 22.06], [8.614, 0.585, 21.702], [7.334, 9.372, 23.89], [7.933, 7.142, 15.386], [3.557, 2.365, 25.287], [8.814, 2.371, 25.268], [10.106, 7.621, 25.634], [7.666, 0.624, 25.703], [10.063, 5.87, 23.68], [3.556, 5.866, 25.285], [4.809, 9.371, 23.704], [0.625, 7.589, 22.014], [1.903, 0.62, 20.464], [2.409, 7.615, 25.703], [6.911, 9.26, 16.845], [2.409, 4.116, 25.703], [4.853, 7.617, 25.66], [0.977, 0.616, 24.168], [2.973, 2.431, 20.195], [1.334, 4.173, 15.984], [0.977, 4.116, 24.165], [3.423, 4.13, 21.826], [2.409, 0.616, 25.708], [4.478, 5.877, 21.584], [8.814, 5.87, 25.267], [10.118, 2.612, 18.235], [0.763, 4.201, 21.818], [10.108, 4.118, 25.636], [2.303, 7.872, 17.76], [10.105, 0.621, 25.636], [4.853, 4.12, 25.661], [5.943, 9.364, 20.082], [4.81, 2.373, 23.704], [3.435, 7.639, 21.659], [0.401, 5.99, 19.837], [4.546, 9.355, 21.552], [5.931, 7.617, 22.022], [2.092, 2.365, 23.889], [7.092, 7.575, 20.269], [0.977, 7.617, 24.165], [8.813, 9.37, 25.268], [7.126, 0.658, 20.29], [7.336, 5.871, 23.888], [5.893, 5.326, 16.456], [9.856, 0.618, 17.765], [7.667, 7.62, 25.702], [6.222, 4.122, 24.186], [10.062, 9.371, 23.68], [8.612, 7.68, 21.639], [0.632, 0.651, 22.083], [2.965, 5.702, 20.013], [5.868, 5.837, 20.12], [3.159, 9.509, 19.818], [1.856, 0.817, 18.384], [5.922, 2.386, 20.136], [2.0, 4.104, 20.204], [3.058, 5.55, 16.526], [0.487, 4.579, 14.272], [5.954, 0.607, 16.829], [2.45, 7.612, 15.028], [0.266, 0.576, 15.364], [9.404, 3.302, 12.57], [3.424, 0.585, 21.835], [7.378, 7.186, 18.181], [0.495, 2.289, 20.102], [4.456, 10.309, 17.518], [8.364, 5.796, 20.039], [3.487, 0.318, 13.257], [6.523, 7.126, 16.453], [0.682, 6.096, 16.576], [9.533, 6.114, 18.115], [5.939, 0.617, 22.017], [2.648, 9.848, 17.697], [7.332, 9.198, 14.557], [1.885, 7.636, 20.167], [10.167, 5.851, 12.057], [8.995, 10.004, 15.599], [9.917, 8.253, 17.678], [5.381, 8.054, 15.217], [4.452, 4.135, 16.776], [7.238, 0.875, 18.141], [8.776, 9.62, 17.655], [8.406, 9.434, 19.688], [4.508, 1.966, 14.244], [3.841, 8.54, 13.753], [5.999, 3.22, 13.624], [0.272, 2.523, 16.238]]}, "structure_after_r2SCAN": {"cell_angstrom": [10.5, 10.5, 31.0], "elements": "O Si Si Si O O O Si O O O O O O O Si O O Si Si O O Si O O Si O O Si O Si O Si O Si O O O Si O O O O O Si Si O O O Si O O O O Si O O Si O O O O O Si O Si O Si Si Si O O O O Hf O O O Hf Hf O Hf O Hf Hf O O Hf O O O O Hf O O O O Hf Hf O O O Hf O O Hf O O O O Hf O Hf Hf O O Hf Hf Hf O O O O O O O O O Hf O O Hf Hf Hf Hf O O O O Hf O O O O O O O O Nb O O Nb O Tm O O O O O O O Nb O Tm O Nb Tm Tm O O O O Nb O Nb O Tm Tm O O", "tags": "000101011001010100111011011100010111100000010000100101010111101011000101121212111112222212121112122222221121222112121211212212111121221211222111111111111111111111111111111111111111", "positions_angstrom": [[7.743, 0.365, 5.626], [9.655, 6.299, 8.245], [7.18, 1.645, 6.501], [4.724, 6.275, 11.322], [1.966, 5.513, 5.828], [2.674, 3.84, 9.757], [10.245, 7.582, 7.46], [1.497, 9.074, 10.222], [0.203, 10.086, 10.312], [6.762, 8.245, 5.432], [7.498, 1.3, 8.079], [8.603, 0.679, 12.151], [8.402, 5.485, 7.594], [6.857, 9.339, 12.566], [0.429, 5.288, 8.166], [9.929, 7.154, 11.044], [3.124, 0.401, 6.852], [3.268, 7.054, 7.59], [2.912, 4.009, 11.332], [2.096, 7.142, 16.36], [1.303, 4.112, 18.264], [9.973, 4.476, 5.874], [0.119, 4.46, 12.708], [0.907, 7.602, 10.481], [5.882, 6.712, 7.419], [5.92, 3.637, 12.053], [4.757, 7.533, 12.268], [7.428, 10.026, 10.109], [1.796, 0.036, 7.722], [5.55, 1.588, 6.302], [4.544, 6.226, 8.177], [9.099, 8.43, 11.656], [3.195, 3.532, 8.269], [9.146, 6.652, 9.723], [8.68, 2.24, 11.611], [5.329, 2.619, 16.355], [7.152, 2.795, 11.318], [1.057, 1.199, 8.617], [6.973, 10.341, 8.628], [4.412, 6.795, 5.292], [4.245, 4.676, 7.795], [9.366, 8.758, 5.44], [4.045, 2.17, 8.378], [8.998, 4.352, 17.728], [7.913, 9.271, 6.021], [8.308, 4.665, 6.197], [7.144, 5.593, 5.393], [2.264, 9.379, 8.768], [3.325, 5.521, 11.674], [2.872, 6.86, 6.013], [5.365, 10.351, 8.27], [4.716, 6.578, 9.729], [7.734, 9.245, 7.669], [2.358, 9.427, 11.598], [6.051, 6.814, 5.807], [0.89, 0.488, 13.391], [7.751, 3.126, 6.171], [8.031, 9.707, 11.57], [5.974, 0.614, 14.906], [1.8, 1.426, 11.124], [4.258, 3.11, 11.848], [1.903, 3.441, 7.257], [5.926, 5.165, 11.54], [0.908, 4.65, 6.734], [1.487, 3.831, 12.072], [2.104, 0.398, 12.369], [0.64, 10.018, 6.751], [0.274, 8.526, 6.26], [4.538, 0.976, 7.42], [0.518, 1.178, 10.119], [1.712, 7.989, 5.622], [9.709, 2.103, 10.328], [3.093, 3.465, 15.427], [2.0, 6.124, 23.836], [9.65, 2.601, 21.569], [9.973, 2.629, 23.63], [2.231, 10.39, 15.947], [2.001, 9.625, 23.839], [4.46, 2.627, 21.558], [9.74, 6.165, 21.497], [4.277, 4.183, 18.411], [7.116, 4.367, 20.41], [0.585, 9.727, 20.092], [3.466, 9.624, 25.236], [6.131, 0.881, 24.135], [7.246, 2.632, 23.837], [4.718, 6.13, 23.652], [6.131, 7.878, 24.135], [8.403, 2.708, 19.889], [4.761, 0.878, 25.609], [8.579, 4.367, 21.839], [7.577, 4.381, 25.653], [9.726, 9.614, 21.501], [5.876, 4.364, 22.011], [8.548, 0.849, 21.668], [7.243, 9.63, 23.84], [7.946, 7.394, 15.392], [3.466, 2.623, 25.237], [8.723, 2.629, 25.217], [10.016, 7.879, 25.584], [7.575, 0.882, 25.652], [9.972, 6.128, 23.63], [3.465, 6.124, 25.234], [4.718, 9.629, 23.653], [0.554, 7.836, 21.96], [1.849, 0.873, 20.406], [2.318, 7.873, 25.653], [6.937, 9.533, 16.812], [2.318, 4.374, 25.652], [4.762, 7.875, 25.61], [0.887, 0.874, 24.118], [2.93, 2.68, 20.135], [1.339, 4.391, 15.968], [0.886, 4.374, 24.115], [3.349, 4.382, 21.774], [2.318, 0.873, 25.658], [4.412, 6.132, 21.529], [8.723, 6.128, 25.217], [10.086, 2.835, 18.177], [0.69, 4.436, 21.762], [10.017, 4.376, 25.585], [2.333, 8.118, 17.692], [10.014, 0.878, 25.585], [4.762, 4.377, 25.611], [5.902, 9.619, 20.039], [4.719, 2.631, 23.654], [3.368, 7.894, 21.609], [0.353, 6.223, 19.79], [4.485, 9.606, 21.497], [5.862, 7.873, 21.974], [2.001, 2.622, 23.839], [7.043, 7.829, 20.228], [0.886, 7.875, 24.115], [8.722, 9.628, 25.217], [7.084, 0.912, 20.253], [7.245, 6.129, 23.838], [5.89, 5.59, 16.45], [9.862, 0.83, 17.759], [7.576, 7.878, 25.652], [6.131, 4.38, 24.136], [9.972, 9.628, 23.63], [8.548, 7.928, 21.592], [0.568, 0.92, 22.03], [2.926, 5.949, 19.955], [5.82, 6.096, 20.079], [3.124, 9.751, 19.772], [1.846, 1.03, 18.318], [5.872, 2.637, 20.095], [1.949, 4.356, 20.159], [3.053, 5.788, 16.474], [0.475, 4.703, 14.253], [6.0, 0.884, 16.798], [2.431, 7.83, 14.966], [0.355, 0.755, 15.374], [9.435, 3.316, 12.586], [3.355, 0.834, 21.787], [7.37, 7.471, 18.152], [0.452, 2.521, 20.046], [4.535, 10.623, 17.594], [8.316, 6.034, 19.984], [3.509, 0.48, 13.201], [6.51, 7.382, 16.419], [0.677, 6.33, 16.534], [9.484, 6.354, 18.054], [5.87, 0.874, 21.966], [2.732, 10.095, 17.67], [7.373, 9.462, 14.535], [1.825, 7.883, 20.098], [10.141, 5.877, 12.03], [9.072, 10.186, 15.6], [9.962, 8.49, 17.712], [5.391, 8.329, 15.196], [4.458, 4.382, 16.722], [7.283, 1.157, 18.101], [8.788, 9.835, 17.639], [8.372, 9.696, 19.669], [4.484, 2.161, 14.222], [3.87, 8.713, 13.678], [6.022, 3.389, 13.622], [0.306, 2.714, 16.228]]}, "notes_on_the_results": {"known_limit": "Where our DFT code holds a lanthanide's 4f shell in the core, it uses pslibrary's PAW files with an added f projector. That projector was set by agreement with VASP, so a repeat in VASP isn't wholly independent. "}, "run_times": ["melt and quench of 2 cells with the learned potential PET-MAD, 64 runs (180 atoms): 2,581 to 5,042 s each on 4 vCPUs (AMD EPYC, Intel Xeon).", "r²SCAN relaxation in our DFT code, 128 runs (180 atoms): 157 to 736 s each on 16 vCPUs (AMD EPYC, Intel Xeon).", "HSE06 single point in our DFT code, 4 runs (180 atoms): 952 to 1,019 s each on 16 vCPUs (AMD EPYC)."]}